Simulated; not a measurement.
{"formula": "BiGeSbO6", "space_group": "P312", "property": "large polarons", "method": {"name": "r²SCAN, by Fröhlich's model and Feynman's solution of it, from the band masses, the Born charges and the vibrations at Γ", "program": "dft", "known_error": "In our tests on six simple semiconductors and halides, the electrons' coupling lay within 20% of the value that follows from measurements in five (listed by Devreese, arXiv:cond-mat/0004497) and was half of it in CuCl (whose measured phonon we took from memory), and holes, edges of d or f bands and compounds of Pb, Bi or Po weren't tested."}, "notes": ["Spin–orbit coupling is left out. Where an edge is made of the levels of Bi or Sb, other than s levels, it can change that carrier's mass severalfold, and the other values change with the mass.", "Masses are in electron masses, at the polar phonons' energy from each band edge, and α is the Fröhlich coupling. The model leaves out short-range forces, which can trap a carrier whatever its α.", "Here k is in the reciprocal vectors of the cell that is given.", "The remaining notes are on the crystal's structure and ground state.", "With spin–orbit coupling a gap in r²SCAN is usually too narrow, so it needn't be nearer the real one than the gap without."], "values": {"electron_frohlich_coupling": 1.9, "electron_polaron_binding_meV": 110, "electron_polaron_mass_m_e": 0.63, "hole_frohlich_coupling": 2.29, "hole_polaron_binding_meV": 134, "hole_polaron_mass_m_e": 1.0, "mean_longitudinal_polar_phonon_meV": 57}, "structure": {"cell": {"a": 5.139, "c": 5.016}, "sites": [["Bi", "1a", 0, 0, 0], ["Ge", "1d", "1/3", "2/3", 0.5], ["Sb", "1f", "2/3", "1/3", 0.5], ["O", "6l", 0.0118, 0.3778, 0.2868]], "relaxed_in": "r²SCAN", "starting_structure": "a calculated one, made by putting other elements into a structure from the Materials Project or the Crystallography Open Database and relaxing it with the learned potential PET-OMat"}, "ground_state": {"method": "r²SCAN", "program": "dft", "energy_above_hull_meV_per_atom": 4, "magnetic_order": "none"}, "notes_on_the_results": {"notes": ["ε∞ is 4.63 and ε₀ is 24.6, and 1/ε∞ − 1/ε₀, as a mean over directions, is 0.175. The longitudinal polar modes that screen most lie between 18 and 88 meV. One mean stands for them only roughly.", "Electrons, at A: the conductivity mass is 0.43, and α uses ⟨√m⟩² = 0.44. Summed over the polar modes, α is 1.90, and with a mean phonon of 57 meV the length √(ħ/2mω) is 12.3 Å. The polaron is bound by 110 meV, and its mass is 0.63.", "Holes, at a point near k = (0.33, 0.33, 0.17): the conductivity mass is 0.64, and α uses ⟨√m⟩² = 0.65. Summed over the polar modes, α is 2.29, and with a mean phonon of 57 meV the length √(ħ/2mω) is 10.2 Å. The polaron is bound by 134 meV, and its mass is 1.0.", "The remaining notes are on the crystal's structure and ground state.", "Without spin–orbit coupling, a wide gap in r²SCAN of an oxide of Bi is typically within about 10% of the measured edge of absorption."]}, "run_times": {"this_property": ["r²SCAN DFPT Γ-point phonons, permittivity and Born charges with their ground state (9 atoms, 96 k-points, further k-points of its own for the field's response): 13 s on 16 vCPUs (AMD EPYC).", "r²SCAN single point with band energies, 3 runs (9 atoms, 96 k-points): from 9 s (bands at 1 k-point) to 22 s (bands at 71 k-points) on 4 vCPUs (Intel Xeon), summing to 50 s.", "Together these used 6.8 vCPU-minutes."]}}